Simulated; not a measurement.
{"formula": "Sc4AgAl3", "space_group": "Pmmm", "property": "plasma frequency and Fermi velocity", "method": {"name": "r²SCAN", "program": "The DFT code and BoltzTraP2 26.3.1", "known_error": "In our tests on 28 metals, its plasma frequencies missed the measured ones by 13% in the median and were mostly too high, most of all in the magnets Fe and FeSn, at 1.7 and 2.6 times the measured."}, "notes": ["BoltzTraP2 interpolated the bands from 1508 irreducible k-points. The sums over the Fermi surface are at 300 K, without spin–orbit coupling. The plasma frequency is Drude's, unscreened. All electrons are taken to have one mean free path λ, which isn't calculated. Correlations that make electrons heavier are left out."], "values": {"plasma_frequency_eV": 3.3, "rms_fermi_velocity_1e5_m_per_s": 3.43, "resistivity_times_mean_free_path_1e-16_ohm_m2": 17.9, "lowest_plasma_frequency_eV": 2.82, "highest_plasma_frequency_eV": 3.79, "resistivity_times_mean_free_path_along_best_axis_1e-16_ohm_m2": 15.1, "resistivity_times_mean_free_path_along_worst_axis_1e-16_ohm_m2": 22.7}, "structure": {"cell": {"a": 3.405, "b": 4.783, "c": 9.588}, "sites": [["Sc", "1a", 0, 0, 0], ["Sc", "1c", 0, 0, 0.5], ["Sc", "2r", 0, 0.5, 0.2508], ["Ag", "1f", 0.5, 0.5, 0], ["Al", "1h", 0.5, 0.5, 0.5], ["Al", "2s", 0.5, 0, 0.2508]], "relaxed_in": "r²SCAN", "starting_structure": "a calculated one from the Alexandria database"}, "ground_state": {"method": "r²SCAN", "program": "dft", "energy_above_hull_meV_per_atom": 10, "magnetic_order": "none"}, "notes_on_the_results": {"notes": ["The plasma frequency is 3.79 eV along a, 3.20 along b and 2.82 along c, with a root mean square of 3.30. On their own k-mesh, these sums have 0.69 states per eV and atom at the Fermi level.", "The resistivity times λ is 15.1 × 10⁻¹⁶ Ω m² along a, 17.3 along b and 22.7 along c, with a harmonic mean of 17.9."]}, "run_times": {"this_property": ["r²SCAN single point with band energies (8 atoms, 288 k-points, bands at 92 k-points): 21 s on 4 vCPUs (AMD EPYC).", "r²SCAN single point with band energies, 6 runs (8 atoms, 288 k-points): from 7 s (bands at 225 k-points) to 27 s (bands at 1,508 k-points) on 16 vCPUs (AMD EPYC), summing to 85 s.", "BoltzTraP2, band interpolation and Boltzmann transport, 4 runs (8 atoms, 6 bands): from 5 s (572 irreducible k-points) to 12 s (1,508 irreducible k-points) on 4 vCPUs (AMD EPYC), summing to 29 s.", "Together these used 26 vCPU-minutes."]}}